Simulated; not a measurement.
{"formula": "V8MoCr2", "space_group": "C2/m", "property": "Bader charges", "method": {"name": "r²SCAN, with Bader's analysis of the density", "program": "our DFT code", "known_error": "In our tests on over 100 crystals, our DFT code's and VASP's mean charges of an element differed by 0.01 e in the median, and by about 0.3 e at most, in perchlorates, where our DFT code's match a calculation with all the electrons."}, "notes": ["Sites are numbered by element in the order of the structure's list, and are given only where an element's atoms differ by 0.05 e or more.", "A Bader charge is not an oxidation state: in a salt it's usually smaller, and in an alloy it also counts how the atoms share the space.", "Our own script averages the atoms' charges, and gives any maximum of the density on a bond between two like atoms of a non-metal or metalloid to those atoms.", "Electrons between the atoms, as in an electride, count as an atom's unless the density has a maximum there.", "The remaining notes are on the crystal's structure and ground state.", "r²SCAN puts the magnetic metals Cr, Fe and Co too low in energy beside many of their compounds, so one that has been made can seem unstable, most of all where that element is among its competing phases.", "r²SCAN can give a metal moments that are too large, or that the real one lacks, and can choose the wrong order."], "values": {"mean_charges_e": {"V": 0.24, "Mo": -0.97, "Cr": -0.46}, "charges_of_unlike_sites_e": {"V1": 0.21, "V2": 0.19, "V3": 0.35, "V4": 0.2}, "mean_basin_volumes_Å3": {"V": 12.3, "Mo": 18.5, "Cr": 14.0}}, "structure": {"cell": {"a": 15.05, "b": 2.981, "c": 6.762, "beta": 106.69}, "sites": [["V", "4i", 0.0934, 0, 0.4644], ["V", "4i", 0.1851, 0, 0.9042], ["V", "4i", 0.3604, 0, 0.8133], ["V", "4i", 0.454, 0, 0.2721], ["Mo", "2a", 0, 0, 0], ["Cr", "4i", 0.2713, 0, 0.3678]], "relaxed_in": "r²SCAN", "starting_structure": "a calculated one from the Alexandria database"}, "ground_state": {"method": "r²SCAN", "program": "our DFT code", "energy_above_hull_meV_per_atom": 37, "magnetic_order": "antiferromagnetic"}, "run_times": {"this_property": ["Our DFT code, r²SCAN single point with Bader charges (11 atoms, 648 k-points, spin-polarised): 2.7 min on 16 vCPUs (AMD EPYC)."]}}